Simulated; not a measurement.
{"formula": "Mg2VNi3Bi3", "space_group": "Cc", "property": "magnetic ground state among collinear orders", "method": {"name": "r²SCAN", "program": "dft", "known_error": "On insulators without a U in our tests, it told rightly whether a magnet has a net moment or is an antiferromagnet in 124 of 135, missed measured ordered moments by 0.4 μB on average, and gave an order to 9 of 22 that really have none. Its competing phases and elements may have used any of our builds. Put on one zero, their energies agreed within 0.13 meV per atom in nine of ten, but about one magnetic run in fifty ended in another state."}, "notes": ["The moments are spins alone, and a site's is that within a sphere whose radius is about 0.4 of its atom's shortest bond.", "A label such as Ni1 counts that element's sites, in the structure's order.", "The values with spin–orbit coupling rest on a further run, with no atom moved and the spins started along c. All the others leave it out.", "Without spin–orbit coupling, the gap in r²SCAN of a compound of Pb, Bi or Po can be far wider than the real one, as it is in PbTe and Bi₂Te₃."], "caution": "Some of these results are doubtful; see the notes after them.", "values": {"magnetic_order": "antiferromagnetic", "kind_of_order_is_decided_in_this_method": true, "net_moment_μB_per_formula_unit": 0.0, "site_moments_μB": {"V": [1.62, -1.62, 1.56, -1.56], "Ni1": [0.11, -0.11, 0.06, -0.06], "Ni2": [0.13, -0.13, 0.08, -0.08]}, "with_spin_orbit": {"sizes_of_spin_moments_μB": {"V": 1.61}}, "without_it_on_the_same_k_points": {"sizes_of_spin_moments_μB": {"V": 1.6}}, "list_of_orders": [{"order": "the ground state's order (spins opposed in all of the V–V pairs at 4.35 Å, half at 6.11 Å and 5/8 at 7.49 Å)", "energy_meV_per_magnetic_atom": -108}, {"order": "spins opposed in all of the V–V pairs at 4.35 Å, all at 6.11 Å and 1/4 at 7.49 Å", "energy_meV_per_magnetic_atom": -97}, {"order": "spins opposed in all of the V–V pairs at 4.35 Å, none at 6.11 Å and half at 7.49 Å", "energy_meV_per_magnetic_atom": -94}, {"order": "spins opposed in half of the V–V pairs at 4.35 Å, half at 6.11 Å and 5/8 at 7.49 Å", "energy_meV_per_magnetic_atom": -70}, {"order": "parallel spins", "energy_meV_per_magnetic_atom": 0}]}, "structure": {"cell": {"a": 7.498, "b": 12.977, "c": 7.493, "beta": 109.42}, "sites": [["Mg", "4a", 0, 0.0832, 0], ["Mg", "4a", 0.0062, 0.2501, 0.5002], ["V", "4a", 0.0079, 0.4162, 0.0063], ["Ni", "4a", 0.3602, 0.4161, 0.1213], ["Ni", "4a", 0.3866, 0.2401, 0.6213], ["Ni", "4a", 0.3898, 0.0754, 0.1362], ["Bi", "4a", 0.2509, 0.0824, 0.7561], ["Bi", "4a", 0.2553, 0.4137, 0.7491], ["Bi", "4a", 0.2571, 0.2463, 0.2504]], "relaxed_in": "r²SCAN", "starting_structure": "a calculated one from the Open Quantum Materials Database"}, "ground_state": {"method": "r²SCAN", "program": "dft", "energy_above_hull_meV_per_atom": 66}, "notes_on_the_results": {"notes": ["By their coarse meshes of k-points, the list's energies can be several meV off.", "Spins are opposed in all of the V–V pairs at 4.33 Å and in half at 6.11 Å. The spins form alternating (1 1 −2) layers, 3.5 Å apart.", "This is the lowest state found from ten collinear starts. The list's distances and energies, per V, are from rougher runs with fewer k-points, on the structure relaxed from parallel spins. With the two compared states relaxed and with the full k-points, this state lies 115 meV per V below parallel spins. The list leaves out further states, from −65 up.", "The ground state's band edges weren't searched for again with spin–orbit coupling, so its gap with that may be too wide."]}}